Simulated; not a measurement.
{"material": "amorphous Si₇₄Ca₂₆ oxynitride with 35% N", "family": "silicate glasses and oxynitrides", "design": {"base": "Si", "second": "Ca", "second_percent": 26, "third": null, "third_percent": 0, "fourth": null, "fourth_percent": 0, "nitrogen": 35}, "nominal_atomic_percent": {"Ca": 10.48, "N": 20.89, "O": 38.8, "Si": 29.83}, "method": "One cell of this glass, which learned potentials quenched from the melt and DFT then relaxed. One cell's values scatter about the glass's. Springs kept the hot anions from pairing. So fast a quench leaves more disorder than a real glass has, and the composition may really crystallise or unmix. VASP then calculated the cells in r²SCAN+rVV10 at one k-point, without spin. A cell counts as relaxed if no force is over 0.15 eV/Å. A learned potential proposes how the ions follow a strain or a field, and directions in which it slides are pinned. That can leave one cell's modulus a fifth too high. The moduli are Voigt's averages, an upper bound. Neighbours are counted within 1.32 times the cation's usual distance to its three nearest anions, and their means are over the cations. The mean bond length averages each kind of bond's median. The formation energy is from the elements' crystals and molecules, whose runs had their own cutoff and k-meshes, with no correction. The electrons' responses are plain r²SCAN's. The spectrum is of independent electrons on a finer mesh, with the empty bands raised by HSE06's shift. Tauc's line is fitted where α is 30,000 to 200,000 per cm, and no gap is given where it ends well below the cells' lowest transitions. The index is at 633 nm, from ε∞ in a finite field, with that spectrum's dispersion.", "check_against_measurements": {"summary": "Against measurements on dense films and bulk glasses of oxides and oxynitrides, this method's mean error, and its root-mean-square error in a change, were: density 1% low and 5% (45 cases); Young's modulus 18% low and 21% (29 cases); index 1% high and 3% (34 cases); dielectric constant κ 3% low and 37% (76 cases); Tauc gap 13% low and 23% (31 cases, and 1 with no value). Over amorphous materials of all sorts, they were 1% high and 2% for 50 bond lengths, and 1% high and 13% for 53 coordination numbers. No formation energy or thermal conductivity was compared.", "properties": {"density": {"bar": "met", "least_change_taken_as_resolved": "12%"}, "Young's modulus": {"bar": "missed, with an error in a change of 21% (23% among films), against a bar of 11% and 64% for predicting no change", "least_change_taken_as_resolved": "26%"}, "refractive index": {"bar": "missed, with an error in a change of 4.1% among films, against a bar of 3.5% and 19% for predicting no change", "least_change_taken_as_resolved": "7%"}, "dielectric constant κ": {"bar": "missed, with an error in a change of 37% (45% among films), against a bar of 15% and 90% for predicting no change", "least_change_taken_as_resolved": "57%"}, "Tauc gap": {"bar": "missed, with an error in a change of 23%, against a bar of 9% and 39% for predicting no change", "least_change_taken_as_resolved": "26%"}, "mean bond length": {"bar": "missed, with an error in a change of 2.7% among films, against a bar of 2% and 22% for predicting no change", "least_change_taken_as_resolved": "4%"}, "mean coordination number": {"bar": "missed, with an error in a change of 13% (15% among films), against a bar of 10% and 69% for predicting no change", "least_change_taken_as_resolved": "17%"}}}, "atoms_in_the_cell": {"Ca": 10, "N": 20, "O": 38, "Si": 29}, "density_g_per_cm3": 2.708, "youngs_modulus_gpa": 106.508, "mean_coordination": 4.462, "mean_bond_length_angstrom": 1.932, "formation_energy_ev_per_atom": -2.413, "static_dielectric_constant": 7.501, "refractive_index": 1.709, "tauc_gap_ev": 5.622, "bulk_modulus_gpa": 62.723, "shear_modulus_gpa": 43.759, "electronic_dielectric_constant": 2.865, "hse06_gap_between_levels_at_gamma_ev": 4.756, "failures": [], "structure_from_the_learned_potential": {"cubic_cell_side_angstrom": 10.934, "positions_angstrom": {"Ca": [[2.746, 10.099, 4.823], [0.904, 8.279, 8.506], [5.499, 1.932, 3.245], [0.614, 1.639, 10.336], [0.503, 4.844, 1.735], [10.043, 8.546, 1.491], [3.946, 5.99, 5.43], [4.886, 5.449, 1.162], [7.779, 6.629, 7.408], [7.811, 0.208, 0.23]], "N": [[8.367, 4.56, 3.684], [1.552, 1.046, 3.626], [6.594, 8.741, 3.853], [10.878, 3.34, 4.824], [7.311, 0.398, 4.502], [3.837, 9.975, 0.629], [5.42, 5.342, 9.784], [2.408, 3.283, 8.823], [8.725, 0.42, 6.936], [6.34, 8.978, 10.668], [0.933, 4.842, 7.244], [8.218, 2.872, 5.779], [7.53, 9.011, 8.26], [3.126, 1.089, 7.868], [3.856, 7.483, 10.235], [5.818, 4.302, 5.14], [10.061, 6.771, 8.357], [1.439, 8.311, 0.358], [10.407, 9.785, 7.775], [9.649, 4.499, 9.328]], "O": [[10.275, 6.383, 0.404], [9.381, 1.85, 10.402], [1.688, 5.992, 9.643], [2.13, 10.188, 9.493], [5.758, 6.185, 3.319], [2.061, 5.159, 4.709], [6.216, 1.827, 6.529], [6.834, 4.375, 7.643], [7.265, 3.322, 10.068], [3.516, 1.453, 1.973], [2.575, 9.403, 7.036], [9.025, 9.228, 10.551], [9.764, 1.139, 4.01], [8.005, 6.826, 9.941], [3.787, 1.499, 10.458], [5.89, 9.693, 6.272], [1.152, 2.673, 1.35], [7.935, 2.022, 2.494], [6.357, 3.956, 2.058], [3.992, 7.954, 4.267], [0.459, 0.642, 5.862], [5.158, 2.846, 8.704], [2.536, 5.794, 1.155], [5.874, 0.87, 1.186], [3.49, 5.797, 7.891], [8.762, 10.475, 2.146], [4.9, 7.793, 1.724], [1.433, 0.123, 0.96], [9.201, 7.741, 3.395], [5.409, 7.493, 7.864], [0.349, 1.646, 8.024], [9.438, 5.063, 6.335], [8.575, 8.713, 5.862], [8.954, 3.954, 1.014], [2.129, 2.833, 6.094], [7.435, 6.577, 5.136], [4.726, 10.844, 4.183], [4.719, 9.983, 8.552]], "Si": [[3.761, 2.2, 9.034], [10.456, 0.411, 7.188], [8.079, 7.995, 4.45], [8.475, 0.64, 3.225], [6.171, 4.036, 9.125], [0.282, 1.586, 4.516], [6.647, 3.419, 6.294], [5.274, 7.794, 3.315], [9.281, 3.949, 5.078], [1.858, 2.173, 7.541], [7.916, 3.643, 2.258], [2.328, 6.912, 0.012], [7.739, 8.486, 9.964], [4.849, 8.621, 0.28], [8.863, 3.357, 10.366], [4.37, 0.654, 0.799], [2.198, 9.784, 0.188], [1.258, 4.163, 5.626], [9.567, 6.209, 9.917], [10.28, 5.204, 7.783], [1.859, 1.403, 2.061], [5.865, 9.117, 7.785], [6.067, 10.14, 4.687], [6.835, 5.302, 4.231], [8.806, 9.621, 7.234], [2.16, 4.958, 8.465], [7.693, 1.273, 5.94], [4.595, 6.538, 8.992], [3.159, 10.343, 8.179]]}}, "structure_relaxed_by_dft": {"cubic_cell_side_angstrom": 10.885, "positions_angstrom": {"Ca": [[2.703, 10.005, 4.79], [0.914, 8.237, 8.495], [5.448, 1.947, 3.292], [0.641, 1.732, 10.282], [0.512, 4.868, 1.812], [10.001, 8.487, 1.495], [3.945, 5.984, 5.407], [4.835, 5.406, 1.175], [7.737, 6.597, 7.356], [7.799, 0.2, 0.238]], "N": [[8.331, 4.539, 3.66], [1.547, 1.012, 3.6], [6.553, 8.686, 3.829], [10.835, 3.323, 4.803], [7.262, 0.397, 4.472], [3.822, 9.949, 0.641], [5.392, 5.319, 9.76], [2.384, 3.26, 8.784], [8.695, 0.402, 6.903], [6.323, 8.949, 10.632], [0.937, 4.838, 7.193], [8.175, 2.86, 5.766], [7.511, 8.954, 8.231], [3.102, 1.072, 7.804], [3.822, 7.473, 10.176], [5.757, 4.232, 5.089], [10.006, 6.753, 8.326], [1.419, 8.3, 0.368], [10.386, 9.727, 7.727], [9.625, 4.47, 9.282]], "O": [[10.243, 6.352, 0.422], [9.355, 1.823, 10.346], [1.678, 5.971, 9.601], [2.121, 10.148, 9.439], [5.663, 6.142, 3.32], [2.065, 5.154, 4.644], [6.177, 1.798, 6.506], [6.796, 4.383, 7.594], [7.23, 3.275, 9.992], [3.516, 1.504, 1.957], [2.576, 9.31, 7.003], [9.011, 9.17, 10.506], [9.714, 1.098, 4.071], [7.959, 6.773, 9.919], [3.812, 1.494, 10.394], [5.873, 9.655, 6.249], [1.153, 2.723, 1.372], [7.956, 2.009, 2.468], [6.325, 3.944, 2.083], [3.935, 7.94, 4.242], [0.521, 0.654, 5.868], [5.123, 2.849, 8.614], [2.511, 5.784, 1.171], [5.88, 0.879, 1.215], [3.482, 5.76, 7.847], [8.748, 10.403, 2.15], [4.86, 7.746, 1.703], [1.433, 0.185, 0.927], [9.169, 7.649, 3.392], [5.386, 7.452, 7.825], [0.319, 1.677, 7.992], [9.385, 5.061, 6.299], [8.529, 8.636, 5.838], [8.906, 3.949, 0.983], [2.159, 2.851, 6.049], [7.356, 6.514, 5.105], [4.672, 10.785, 4.159], [4.707, 9.945, 8.526]], "Si": [[3.742, 2.18, 8.964], [10.418, 0.408, 7.164], [8.025, 7.924, 4.427], [8.448, 0.625, 3.225], [6.136, 4.022, 9.076], [0.296, 1.571, 4.503], [6.596, 3.392, 6.265], [5.22, 7.762, 3.291], [9.236, 3.936, 5.055], [1.838, 2.157, 7.475], [7.895, 3.625, 2.24], [2.302, 6.899, 0.023], [7.714, 8.435, 9.93], [4.823, 8.594, 0.273], [8.828, 3.331, 10.299], [4.375, 0.669, 0.807], [2.183, 9.771, 0.188], [1.265, 4.165, 5.58], [9.529, 6.176, 9.885], [10.236, 5.193, 7.74], [1.859, 1.431, 2.051], [5.851, 9.076, 7.758], [6.023, 10.089, 4.662], [6.769, 5.237, 4.178], [8.785, 9.553, 7.204], [2.147, 4.934, 8.423], [7.659, 1.259, 5.917], [4.566, 6.509, 8.956], [3.149, 10.284, 8.128]]}}, "run_times": ["melt and quench on the learned potential PET-MAD-S 1.6 (with VASP's single points, to correct its pressure), 6 runs (97 to 104 atoms): 4,224 to 8,028 s each on 4 vCPUs (AMD EPYC).", "r²SCAN+rVV10 relaxation in VASP, 6 runs (97 to 104 atoms): 223 to 2,918 s each on 16 vCPUs (AMD EPYC, Intel Xeon).", "r²SCAN response to a field in VASP, 4 runs (97 to 104 atoms): 897 to 1,979 s each on 16 vCPUs (AMD EPYC, Intel Xeon).", "r²SCAN+rVV10 force constants in VASP, 4 runs (97 to 104 atoms): 477 to 1,005 s each on 16 vCPUs (AMD EPYC, Intel Xeon).", "r²SCAN+rVV10 elastic constants in VASP, 6 runs (97 to 104 atoms): 618 to 1,439 s each on 16 vCPUs (AMD EPYC, Intel Xeon).", "HSE06 levels in VASP, 4 runs (97 to 104 atoms): 109 to 413 s each on 16 vCPUs (AMD EPYC, Intel Xeon).", "r²SCAN optical spectrum in VASP, 4 runs (97 to 104 atoms): 509 to 714 s each on 16 vCPUs (AMD EPYC, Intel Xeon)."]}